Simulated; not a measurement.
{"fragment": "MoOF", "formula": "MoOF", "face": "Mo(110)", "about": "Part of a network of reactions for the thermal atomic layer deposition of Mo on itself. The slab was cut from the crystal at rev-vdW-DF2's lattice (a = 3.149 Å), and is 6.7 Å thick, with its lowest 50% of atoms held. In rev-vdW-DF2's tests of this slab with Cl, CO and an adatom, a finer k-mesh than the energies' moved an energy of adsorption by up to 0.03 eV (1.5%), a wider cell (where the site was the same) by 0.02 eV (0.8%), and more held layers by 0.02 eV (0.9%), where the percentages are of those energies' mean size. ", "method": "Plane-wave PAW DFT. rev-vdW-DF2 made the structures and vibrations, from starts that learned potentials proposed, and r²SCAN+rVV10, optB88-vdW and RPBE are single points on those structures. optB88-vdW is close kin to rev-vdW-DF2, so their agreement shows little, and RPBE has no dispersion, so it binds large fragments too weakly. A star marks what is adsorbed. Each fragment is alone in its cell on a clean face, where a film that grows is crowded and rough. Energies are electronic, with no zero-point energy unless they say so. The slab is Mo64, with its lowest 32 atoms held, in a cell of 1.12 nm² by 22.5 Å, with a dipole correction. Its k-mesh is 2×2 shifted for structures and 3×3 for energies, which are extrapolated from a Gaussian smearing of 0.2 eV. Each energy had a search for lower electronic states. rev-vdW-DF2's also tested for a magnet, and the other methods have spin only where it found one. Free molecules and solids were relaxed in rev-vdW-DF2 too, in cells and meshes of their own, and each method has one cutoff for them and the slab. Atoms count as bonded within 1.22 times the sum of their covalent radii plus 0.1 Å, and hollows of different stacking aren't told apart. Wavenumbers are with the slab held still, so by the reduced mass the stretch of a bond to one of its atoms is too low, by up to about half where that atom is much the lighter.", "search": "The learned potential PET-MAD relaxed 48 starts, which were made by docking it at random sites. It then tried 32 changes to the lowest. Another learned potential relaxed 48 more starts. DFT relaxed 5 of the proposed structures.", "known_errors": ["Against 9 binding energies of H, O and small molecules on Ru, Rh and Ir, derived from measurements, the mean absolute error was 0.33 eV (29% of the mean size) in rev-vdW-DF2, 0.49 (43%) in r²SCAN+rVV10, 0.33 (29%) in optB88-vdW and 0.29 (25%) in RPBE. In rev-vdW-DF2, all of them were too strong. RPBE's error is mostly that of NH₃ and two alkanes, which it binds too weakly or not at all. In rev-vdW-DF2, 7 differences between them of over 0.2 eV (0.61 on average) were 25% off, and 100% had the right sign. So rev-vdW-DF2 missed our pass mark (0.2 eV and 25%, with differences under 50% off and 85% right in sign). Trends between faces are barely tested. No measured case had a halogen, a precursor or a large ligand, or was on Mo or a compound.", "In all 26 whole reactions that were checked against tabulated enthalpies (of metal halides, carbonyls and RuO₄), all four methods put the way from the gaseous precursor to the film too far uphill, by a mean 1.6 to 1.9 eV a molecule (47% to 57% of the mean size). Their spread doesn't show this error, and how it's shared among the steps is unknown.", "A random 75 early fragments were searched again, about three times as hard and from another seed. In rev-vdW-DF2 that found a state over 0.1 eV lower (3% of a mean formation energy) in 6 of them, by at most 0.8 eV. The larger ones among them had had about 50 to 65 starts on PET-MAD, where later ones have 112."], "first_starts_that_became_something_else_on_PET-MAD": {"Mo* + F* + O*": 2, "MoO* + F*": 2, "MoF* + O*": 1}, "adsorption_energy_eV": {"reaction": "MoOF(g) → MoOF*", "unpaired_electrons_in_the_gas": 3, "rev-vdW-DF2": -5.6, "r²SCAN+rVV10": -5.58, "optB88-vdW": -5.54, "RPBE": -4.38, "range": "1.22 eV, 23% of their mean size (0.06 eV without RPBE)", "signs": "agree"}, "formation_energy_eV": {"reaction": "Mo(solid) + HF(g) + H2O(g) → MoOF* + 1.5 H2(g)", "rev-vdW-DF2": -2.06, "r²SCAN+rVV10": -2.18, "optB88-vdW": -2.29, "RPBE": -1.54, "range": "0.75 eV, 37% of their mean size (0.23 eV without RPBE)", "signs": "agree"}, "desorption": {"about": "Whole, by detailed balance with an ideal gas, assuming that every collision sticks with no barrier, on 15 sites a nm². It may react sooner. The adsorbate's atoms vibrate harmonically on a rigid slab, with imaginary modes and those under 50 cm⁻¹ raised to that, which understates the entropy of what is loosely bound.", "°C": [200, 300, 400], "rev-vdW-DF2_zero_point_change_on_adsorbing_eV": 0.04, "free_energy_of_adsorption_at_10_Pa_eV": {"rev-vdW-DF2": [-4.17, -3.89, -3.61], "r²SCAN+rVV10": [-4.15, -3.86, -3.58], "optB88-vdW": [-4.11, -3.82, -3.54], "RPBE": [-2.95, -2.67, -2.39]}, "log10_rate_constant_per_s": {"rev-vdW-DF2": [-40.6, -30.4, -23.2], "r²SCAN+rVV10": [-40.3, -30.1, -23.0], "optB88-vdW": [-39.9, -29.8, -22.7], "RPBE": [-27.6, -19.7, -14.1], "range": [13.0, 10.7, 9.1], "range_without_RPBE": [0.7, 0.6, 0.5]}}, "in_rev-vdW-DF2": {"bonded": "Mo to 4 Mo; O to 3 Mo", "bonds_to_the_slab_Å": {"Mo1–Mo(s)": [2.45, 2.56, 2.91, 2.92], "O3–Mo(s)": [2.1, 2.11, 2.2]}, "own_bonds_Å": {"Mo1–F2": 1.88, "Mo1–O3": 2.07}, "bader_charge_e": -0.97, "bader_charges_e": {"Mo1": 0.8, "F2": -0.64, "O3": -1.13}, "work_function_eV": {"clean": 4.84, "with_it": 5.14}, "d_band_centre_of_the_bonded_atoms_when_clean_eV": -0.21, "largest_move_of_a_slab_atom_Å": 0.15, "wavenumbers_cm-1": "53 84 128 165 202 355 387 461 624", "poses_and_their_eV_above_it_on_the_structures_mesh": [["Mo to 4 Mo; O to 3 Mo", 0.0], ["Mo to 4 Mo; F to 1 Mo; O to 1 Mo", 0.18], ["Mo to 4 Mo; O to 3 Mo", 0.36], ["Mo to 4 Mo; F to 1 Mo; O to 3 Mo", 0.44]], "structure_Å": "Mo1 0.00 0.00 1.93; F2 -0.29 1.01 3.50; O3 0.31 -1.97 1.36; Mo(s) -1.83 1.33 0.09; Mo(s) -1.08 -1.23 -0.04; Mo(s) 0.87 1.31 0.06; Mo(s) 1.86 -1.29 0.11; Mo(s) 0.05 -3.75 0.10"}, "run_times": ["a search for a fragment's poses with the learned potential PET-MAD (67 atoms): 117 s on 16 vCPUs (AMD EPYC).", "relaxations with a learned potential, and not DFT (67 atoms): 5 s on one shared H100.", "rev-vdW-DF2 relaxation of a slab, 6 runs (64 to 67 atoms): 29 to 221 s each on 16 vCPUs (AMD EPYC).", "rev-vdW-DF2 single point on a slab, with a search for lower electronic states, 3 runs (64 to 67 atoms): 19 to 358 s each on 16 vCPUs (AMD EPYC).", "r²SCAN+rVV10 single point on a slab, with a search for lower electronic states, 2 runs (64 to 67 atoms): 123 to 162 s each on 16 vCPUs (AMD EPYC).", "optB88-vdW single point on a slab, with a search for lower electronic states, 2 runs (64 to 67 atoms): 37 to 66 s each on 16 vCPUs (AMD EPYC).", "RPBE single point on a slab, with a search for lower electronic states, 2 runs (64 to 67 atoms): 32 to 54 s each on 16 vCPUs (AMD EPYC).", "rev-vdW-DF2 force constants of an adsorbate by finite differences in the DFT code (67 atoms): 301 s on 16 vCPUs (AMD EPYC)."]}